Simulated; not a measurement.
{"formula": "Zn4Te3Se", "space_group": "P-43m", "property": "point defect", "of": {"defect": "Te on Se's site"}, "method": {"name": "HSE06 supercell at one k-point, with the atoms held where r²SCAN+rVV10 left them after a search in PBEsol, and corrected for its size", "program": "VASP 6.6.1, with our DFT code for the band gap and the permittivities, and pydefect 0.10.1 for the correction", "known_error": "This sort of defect wasn't checked systematically, but donors' levels deeper than 0.1 eV were 0.3 eV from measured ones on average, and anion vacancies' 0.5 eV."}, "notes": ["Charges from +2 to −2 were calculated, in a supercell of 48 atoms whose images lie 10.3 Å apart. There, at one mean-value k-point, away from Γ, VASP relaxed twelve defect structures with PBEsol, and then, with r²SCAN+rVV10, the best at each charge that the defect held. A relaxation stops, often at its first step in the second functional, once it is predicted to gain under 4 meV more in the first or 8 meV in the second, and that gain is counted. One that runs out of steps may have up to 50 meV left. The size correction (after Kumagai and Oba) uses a static permittivity of 10.2.", "An electron that might trap itself beside it wasn't sought. Only the nearest neighbours are listed, so longer bonds may be left out.", "The remaining notes are on the crystal's structure and ground state.", "The gap in r²SCAN+rVV10 is typically 20 to 30% too narrow, by our tests.", "With spin–orbit coupling a gap in r²SCAN+rVV10 is usually too narrow, so it needn't be nearer the real one than the gap without."], "structure": {"cell": {"a": 5.974}, "sites": [["Zn", "4e", 0.2406, 0.2406, 0.2406], ["Te", "3c", 0, 0.5, 0.5], ["Se", "1a", 0, 0, 0]], "relaxed_in": "r²SCAN+rVV10", "starting_structure": "an ordered model of a disordered alloy, made by putting other elements into a structure from the Materials Project or the Crystallography Open Database and relaxing it with the learned potential PET-OMat"}, "values": {"host_band_gap_eV": 2.08, "stable_charges": [0], "transition_levels": []}, "ground_state": {"method": "r²SCAN+rVV10", "program": "our DFT code", "energy_above_hull_meV_per_atom": 18, "magnetic_order": "none"}, "notes_on_the_results": {"notes": ["VASP then ran HSE06 on one of the defect's structures and on the perfect cell, with the atoms held. Those are the states that were stable in r²SCAN or might become so, and the hybrid hasn't tested any other charge. The valence-band top is the perfect cell's highest level, moved by r²SCAN's step from its k-point to the true top, and the gap of 2.1 eV is HSE06's by our DFT code. These values leave out spin–orbit coupling, which narrows the ground state's gap by 0.24 eV.", "The defect is neutral at every Fermi level, with no level found in the gap. No positive state was found to be stable in the gap. No negative state was found to be stable in the gap.", "Counting from the valence-band top, the study from r²SCAN+rVV10's energies, in the same gap, has no level in the gap.", "At a charge of 0, it has 4 Zn at 2.63 Å, where Se had 4 Zn at 2.49 Å."]}, "run_times": {"this_property": ["Our DFT code, r²SCAN single point, 2 runs (8 atoms): 5 s (54 k-points) and 8 s (256 k-points) on 4 vCPUs (AMD EPYC 9R45).", "Our DFT code, r²SCAN single point with band energies, 3 runs (8 atoms): from 6 s (5×5×5 k-mesh, bands at 4 k-points) to 14 s (54 k-points, bands at 19 k-points) on 4 vCPUs, summing to 33 s.", "Our DFT code, HSE06 single point with band energies (8 atoms, 54 k-points, bands at 1 k-point): 15 s on 16 vCPUs (AMD EPYC).", "Our DFT code, r²SCAN DFPT Γ-point phonons, permittivity and Born charges with their ground state (8 atoms, 5×5×5 k-mesh, 5×5×5 k-mesh for the density and further k-points of its own for the field's response): 30 s on 16 vCPUs (AMD EPYC).", "pydefect, finite-size charge corrections, 11 runs: 2 to 3 s each on 4 vCPUs (Intel Xeon), summing to 25 s.", "Its runs, timed or not, include those on the perfect crystal, and the semilocal search for the defect's structures."]}}